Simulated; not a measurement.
{"formula": "SrScGa2", "space_group": "P4/mmm", "property": "relaxed structure and formation energy", "method": {"name": "r²SCAN", "program": "dft", "known_error": "On alloys and other crystals with few anions or none in our tests, it missed measured formation enthalpies by 0.05 eV per atom and volumes by 1.5% on average. Its competing phases and elements may have used any of our builds. Put on one zero, their energies agreed within 0.13 meV per atom in nine of ten, but about one magnetic run in fifty ended in another state."}, "notes": ["A learned potential took the relaxation's first steps, and DFT finished it. No distortion of lower symmetry was looked for, except any that an order of spins or orbitals brings, so the crystal may be unstable against one.", "The hull is built from a list of measured and predicted phases of these elements, in the same method. Most of those were relaxed by a learned potential and then loosely by DFT, which in a few left the potential's cell as it was.", "In our tests the cohesive energies of 22 transition metals missed by 0.4 eV per atom on average, and a compound carries its elements' errors in proportion.", "The states at the Fermi level are averaged over about 0.1 eV.", "Our list of phases has no other structure of this formula, so none was compared."], "structure": {"cell": {"a": 3.615, "c": 7.133}, "sites": [["Sr", "1a", 0, 0, 0], ["Sc", "1b", 0, 0, 0.5], ["Ga", "2h", 0.5, 0.5, 0.3052]], "relaxed_in": "r²SCAN", "before_relaxation": {"source": "a calculated one from the Alexandria database", "space_group": "P4/mmm", "cell": {"a": 3.594, "c": 7.304}, "sites": [["Sr", "1a", 0, 0, 0], ["Sc", "1b", 0, 0, 0.5], ["Ga", "2h", 0.5, 0.5, 0.2987]]}}, "values": {"formation_energy_eV_per_atom": -0.516, "energy_above_hull_meV_per_atom": 76, "cohesive_energy_eV_per_atom": 3.39, "band_gap_eV": 0.0, "states_at_fermi_level_per_eV_per_atom": 0.5, "unenhanced_sommerfeld_coefficient_mJ_per_K2_per_mol_of_atoms": 1.17, "density_g_per_cm3": 4.85, "volume_Å3_per_atom": 23.31, "magnetic_order": "none", "dimensions_of_bonding": 3, "is_polar": false, "nearest_neighbours_Å": {"Ga–Ga": 2.78, "Sc–Ga": 2.91, "Sr–Ga": 3.36}, "neighbours": {"Sr": "8 Ga at 3.36 Å, 2 Sc at 3.57 Å and 4 Sr at 3.61 Å", "Sc": "8 Ga at 2.91 Å, 2 Sr at 3.57 Å and 4 Sc at 3.61 Å", "Ga": "1 Ga at 2.78 Å, 4 Sc at 2.91 Å and 4 Sr at 3.36 Å"}, "lowest_mixture_of_other_formulas": [{"formula": "ScGa", "space_group": "Cmcm", "share_of_atoms": 0.5, "formation_energy_eV_per_atom": -0.683, "structure_is_from": "the Materials Project"}, {"formula": "Sr8Ga7", "space_group": "P2_13", "share_of_atoms": 0.417, "formation_energy_eV_per_atom": -0.481, "structure_is_from": "the Materials Project"}, {"formula": "SrGa2", "space_group": "P6/mmm", "share_of_atoms": 0.083, "formation_energy_eV_per_atom": -0.602, "structure_is_from": "the Materials Project"}], "energy_above_that_mixture_meV_per_atom": 76}, "notes_on_the_results": {"notes": ["The formation energy is relative to fcc Sr (ferromagnetic in r²SCAN, unlike the real metal; the moments lower that metal by about 8 meV per Sr atom), hcp Sc (ferromagnetic in r²SCAN, unlike the real metal; the moments lower that metal by about 40 meV per Sc atom) and α-Ga.", "No lower state came from starting with parallel or opposed spins. The first, coarse run had moments, which died in the relaxation."]}, "run_times": {"relaxation_and_ground_state": ["The learned potential PET-MAD, first guess at the structure, which DFT may not use (4 atoms): 17 s on 4 vCPUs (AMD EPYC).", "r²SCAN single point, 11 runs: from 6 s (4 atoms, 384 k-points, light settings) to 16 s (8 atoms, 250 k-points, spin-polarised, light settings) on 4 vCPUs (AMD EPYC), summing to 1.7 min.", "r²SCAN relaxation, 2 runs (4 atoms, 400 k-points, spin-polarised, 5 steps): 16 to 18 s each on 4 vCPUs (AMD EPYC).", "r²SCAN relaxation (4 atoms, 2,250 k-points, 6 steps): 12 s on 16 vCPUs (AMD EPYC).", "r²SCAN single point with band energies (4 atoms, 486 k-points, bands at 234 k-points): 13 s on 4 vCPUs (AMD EPYC).", "Together these used 14 vCPU-minutes."]}}